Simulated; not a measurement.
{"formula": "Cs2KNaS2", "space_group": "Ibam", "property": "relaxed structure and formation energy", "method": {"name": "r²SCAN+rVV10", "program": "dft"}, "notes": ["A learned potential took the relaxation's first steps, and DFT finished it. No distortion of lower symmetry was looked for, except any that an order of spins or orbitals brings, so the crystal may be unstable against one.", "The hull is built from a list of measured and predicted phases of these elements, in the same method. Most of those were relaxed by a learned potential and then loosely by DFT, which in a few left the potential's cell as it was.", "The formation energy is relative to bcc Cs, bcc K, bcc Na and orthorhombic S₈.", "Our list of phases has no other structure of this formula, so none was compared.", "The gap in r²SCAN+rVV10 is typically 20 to 30% too narrow, by our tests."], "structure": {"cell": {"a": 7.077, "b": 15.811, "c": 6.926}, "sites": [["Cs", "8j", 0.2444, 0.3221, 0], ["K", "4a", 0, 0, 0.25], ["Na", "4b", 0.5, 0, 0.25], ["S", "8j", 0.224, 0.6036, 0]], "relaxed_in": "r²SCAN+rVV10", "before_relaxation": {"source": "a calculated one from the Alexandria database", "space_group": "Ibam", "cell": {"a": 7.293, "b": 16.034, "c": 7.04}, "sites": [["Cs", "8j", 0.2302, 0.3218, 0], ["K", "4a", 0, 0, 0.25], ["Na", "4b", 0.5, 0, 0.25], ["S", "8j", 0.2239, 0.6031, 0]]}}, "values": {"formation_energy_eV_per_atom": -1.294, "energy_above_hull_meV_per_atom": 21, "cohesive_energy_eV_per_atom": 2.92, "band_gap_eV": 3.04, "gap_is_direct": true, "least_direct_gap_eV": 3.04, "density_g_per_cm3": 3.36, "volume_Å3_per_atom": 32.29, "magnetic_order": "none", "dimensions_of_bonding": 3, "is_polar": false, "nearest_neighbours_Å": {"Na–S": 2.86, "K–S": 3.08, "Cs–S": 3.46}, "neighbours": {"Cs": "5 S at 3.46 to 3.94 Å, 2 Na at 3.73 Å and 2 K at 3.77 Å [1 more S at 4.45 Å]", "K": "4 S at 3.08 Å [KS₄ tetrahedron, angles 101 to 116°]", "Na": "4 S at 2.86 Å [NaS₄ tetrahedron, angles 106 to 113°]", "S": "2 Na at 2.86 Å, 2 K at 3.08 Å and 5 Cs at 3.46 to 3.94 Å"}, "shortest_distances_of_other_pairs_Å": {"K–K": 3.46, "Na–Na": 3.46, "K–Na": 3.54}, "lowest_mixture_of_other_formulas": [{"formula": "CsKS", "space_group": "Pnma", "share_of_atoms": 0.5, "formation_energy_eV_per_atom": -1.305, "structure_is_by_analogy": true}, {"formula": "CsNaS", "space_group": "P4/nmm", "share_of_atoms": 0.5, "formation_energy_eV_per_atom": -1.323, "structure_is_from": "the Materials Project"}], "energy_above_that_mixture_meV_per_atom": 21}, "notes_on_the_results": {"notes": ["Through its 4 S, Na shares edges with 2 Na. That count leaves out Cs and K.", "No moments survive from a start with parallel spins.", "The band gap is direct, at Γ. The valence bands are as high at a point near k = (0.32, 1, 0), to within 0.01 eV. Here k is in the reciprocal axes of the conventional cell."], "on_the_method": {"known_error": "On compounds with a large volume per atom in our tests, it missed measured formation enthalpies by 0.06 eV per atom and volumes by 1.7% on average. Its competing phases and elements may have used any of our builds. Put on one zero, their energies agreed within 0.13 meV per atom in nine of ten, but about one magnetic run in fifty ended in another state."}}, "run_times": {"relaxation_and_ground_state": ["The learned potential PET-MAD, first guess at the structure, which DFT may not use (12 atoms): 14 s on 4 vCPUs (AMD EPYC).", "r²SCAN+rVV10 single point, 2 runs (12 atoms): 11 s (32 k-points, spin-polarised) and 16 s (120 k-points) on 4 vCPUs.", "r²SCAN+rVV10 relaxation (12 atoms, 32 k-points, 5 steps): 7 s on 16 vCPUs (Intel Xeon).", "r²SCAN+rVV10 single point with band energies (12 atoms, 32 k-points, bands at 61 k-points): 9 s on 16 vCPUs (Intel Xeon).", "r²SCAN+rVV10 single point with band energies (12 atoms, 32 k-points, bands at 24 k-points): 10 s on 4 vCPUs (AMD EPYC).", "Together these used 7.7 vCPU-minutes."]}}